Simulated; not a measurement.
{"formula": "MnRh2S4", "space_group": "Fd-3m", "property": "relaxed structure and formation energy", "method": {"name": "r²SCAN", "program": "dft", "known_error": "On compounds other than oxides and halides in our tests, it missed measured formation enthalpies by 0.06 eV per atom and volumes by 1.6% on average. Its competing phases and elements may have used any of our builds. Put on one zero, their energies agreed within 0.13 meV per atom in nine of ten, but about one magnetic run in fifty ended in another state."}, "notes": ["A learned potential took the relaxation's first steps, and DFT finished it. No distortion of lower symmetry was looked for, except any that an order of spins or orbitals brings, so the crystal may be unstable against one.", "The hull is built from a list of measured and predicted phases of these elements, in the same method. Most of those were relaxed by a learned potential and then loosely by DFT, which in a few left the potential's cell as it was.", "In our tests the cohesive energies of 22 transition metals missed by 0.4 eV per atom on average, and a compound carries its elements' errors in proportion.", "Our list of phases has no other structure of this formula, so none was compared.", "r²SCAN can choose the wrong magnetic order, or give one to a crystal that really has none."], "caution": "Some of these results are doubtful; see the notes after them.", "structure": {"origin_choice": 2, "cell": {"a": 10.012}, "sites": [["Mn", "8a", 0.125, 0.125, 0.125], ["Rh", "16d", 0.5, 0.5, 0.5], ["S", "32e", 0.2631, 0.2631, 0.2631]], "relaxed_in": "r²SCAN", "before_relaxation": {"source": "a calculated one from the Alexandria database", "space_group": "Fd-3m", "origin_choice": 2, "cell": {"a": 10.054}, "sites": [["Mn", "8a", 0.125, 0.125, 0.125], ["Rh", "16d", 0.5, 0.5, 0.5], ["S", "32e", 0.2631, 0.2631, 0.2631]]}}, "values": {"formation_energy_eV_per_atom": -0.773, "energy_above_hull_meV_per_atom": 0, "cohesive_energy_eV_per_atom": 4.48, "band_gap_eV": 0.91, "gap_is_direct": false, "least_direct_gap_eV": 0.95, "density_g_per_cm3": 5.15, "volume_Å3_per_atom": 17.92, "magnetic_order": "antiferromagnetic", "kind_of_order_is_decided_in_this_method": true, "net_moment_μB_per_formula_unit": 0.0, "dimensions_of_bonding": 3, "is_polar": false, "nearest_neighbours_Å": {"Rh–S": 2.38, "Mn–S": 2.4}, "neighbours": {"Mn": "4 S at 2.40 Å [MnS₄ tetrahedron]", "Rh": "6 S at 2.38 Å [RhS₆ octahedron, angles 84 to 96°]", "S": "3 Rh at 2.38 Å and 1 Mn at 2.40 Å"}, "shortest_distances_of_other_pairs_Å": {"Rh–Rh": 3.54}, "lowest_mixture_of_other_formulas": [{"formula": "Rh2S3", "space_group": "Pbcn", "share_of_atoms": 0.714, "formation_energy_eV_per_atom": -0.626, "structure_is_from": "the Materials Project"}, {"formula": "MnS", "space_group": "F-43m", "share_of_atoms": 0.286, "formation_energy_eV_per_atom": -1.12, "structure_is_from": "the Materials Project"}], "energy_above_that_mixture_meV_per_atom": -6}, "notes_on_the_results": {"notes": ["Through its 4 S, Mn shares corners with 12 Rh. Through its 6 S, Rh shares edges with 6 Rh, and corners with 6 Mn.", "The formation energy is relative to antiferromagnetic δ-Mn (lower in r²SCAN than its usual form), fcc Rh and orthorhombic S₈.", "The MnS in the mixture lies 45 meV per atom below its usual form, which is in space group Fm-3m (COD 9008675).", "The relaxed crystal is itself among the listed phases, one built by analogy with a form of NiRh₂S₄.", "The band gap is indirect, from W to X. The least direct gap lies at X.", "Without a U, the gap in r²SCAN of a compound with moments on an open d shell can be several times too narrow."]}, "run_times": {"relaxation_and_ground_state": ["The learned potential PET-OMat, first guess at the structure, which DFT may not use (14 atoms): 8 s on 4 vCPUs (AMD EPYC).", "r²SCAN single point, 7 runs (spin-polarised): from 7 s (14 atoms, 4×4×4 k-mesh, light settings) to 23 s (28 atoms, 32 k-points, light settings) on 4 vCPUs (AMD EPYC), summing to 96 s.", "r²SCAN single point (28 atoms, 32 k-points, spin-polarised, light settings): 12 s on 16 vCPUs (AMD EPYC).", "r²SCAN relaxation, 2 runs (14 atoms, 4×4×4 k-mesh, spin-polarised): 16 s (4 steps) and 17 s (5 steps) on 4 vCPUs (AMD EPYC).", "r²SCAN single point with band energies, 2 runs (14 atoms, 6×6×6 k-mesh, spin-polarised): 13 s (bands at 19 k-points) and 20 s (bands at 33 k-points) on 16 vCPUs (AMD EPYC).", "r²SCAN single point with band energies (14 atoms, 6×6×6 k-mesh, bands at 14 k-points, spin-polarised): 23 s on 4 vCPUs (AMD EPYC).", "Together these used 23 vCPU-minutes."]}}